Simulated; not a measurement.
{"formula": "CaLa2Ir9", "space_group": "R-3m", "property": "optical response and colour of a metal", "method": {"name": "r²SCAN", "program": "dft", "known_error": "In our tests on 21 metals, its reflectance near 633 nm missed the measured one by 4 percentage points in the median, but by 19 to 28 in copper, TiN and AuAl₂, and in an earlier test by 38 in VN."}, "notes": ["The spectrum is that of independent particles, without local fields or spin–orbit coupling. The free electrons' damping isn't calculated, but taken as 0.1 eV. The transitions between bands are smeared by 0.1 eV, and their lifetimes, which would smooth peaks and dips, are left out.", "A reflectance is a flat surface's at normal incidence, and the colour is that of its mirror reflection in daylight. They and ε are means over polarisations. The film is free-standing and has that mean ε, and the sunlight is AM1.5G. The sphere is far smaller than the wavelength, and a value for a range is a mean over photon energy.", "r²SCAN misplaces the f levels of La, so the transitions from or to them are unreliable.", "The lowest plasmon is taken as the first energy at which ε₁ rises through zero with an ε₂ under 2, or under 5 if that zero is sharp."], "values": {"unscreened_plasma_energy_of_free_electrons_eV": 3.15, "least_unscreened_plasma_energy_over_polarisations_eV": 2.95, "polarisation_of_plasmon_and_onset": "none, as they are those of the mean ε", "lowest_plasmon_eV": null, "interband_onset_eV": null, "reflectance_percent": {"450 nm": 59, "550 nm": 60, "633 nm": 64, "650 nm": 64}, "permittivity_at_633_nm": {"ε1": -5.9, "ε2": 32}, "interband_ε2": {"0.5 eV": 96, "0.75 eV": 59, "1 eV": 51, "1.25 eV": 38, "1.5 eV": 38, "2 eV": 30, "3 eV": 17, "5 eV": 9.5}, "plasmonic_quality_−ε1/ε2_at_633_nm": 0.18, "colour_CIELAB": {"L*": 82, "a*": 2, "b*": 1, "C*": 3}, "sunlight_absorbed_by_an_opaque_piece_percent": 37, "daylight_through_a_10_nm_film_percent": 16, "width_of_hyperbolic_range_eV": 0.0, "absorption_of_a_small_sphere_in_water_um2_per_um3": {"400 to 700 nm": 11, "700 to 1350 nm": 3.5}, "mean_interband_ε2_from_800_to_2500_nm": 52}, "structure": {"cell": {"a": 5.355, "c": 26.535}, "sites": [["Ca", "3a", 0, 0, 0], ["La", "6c", 0, 0, 0.1381], ["Ir", "3b", 0, 0, 0.5], ["Ir", "6c", 0, 0, 0.3311], ["Ir", "18h", 0.1639, 0.8361, 0.4127]], "relaxed_in": "r²SCAN", "starting_structure": "a calculated one from the Alexandria database"}, "ground_state": {"method": "r²SCAN", "program": "dft", "energy_above_hull_meV_per_atom": 45, "magnetic_order": "none"}, "notes_on_the_results": {"notes": ["The free electrons' plasma energy is 3.15 eV (3.2 across c and 3.0 along c). The mean ε₁ first rises through zero at 0.81 eV, but with an ε₂ of 59 that is too damped to count as a plasmon. The mean ε has no plasmon up to 24 eV.", "The mean ε₂ of the transitions between bands is already over 1 at 0.3 eV, the lowest energy that is looked at, so no onset is given.", "At 633 nm, depending on the polarisation, it reflects 62% across c and 67% along c, a contrast of 5 points.", "The absorption of a small sphere of it in water has no strong, clear peak between 0.5 and 5 eV, but rises to 56 μm² per μm³ by 5 eV. The sphere's plasmon needs ε₁ near −3.5 and a small ε₂.", "From 0.77 eV to 1.31 eV, ε₁ is negative for one polarisation and positive for another. But to count as hyperbolic it has to be larger in size than ε₂ in both, and no such range is 0.05 eV wide. Within that stretch it comes nearest at 0.95 eV, where ε is −5.3 + 55i across c and 5.2 + 55i along c."]}, "run_times": {"this_property": ["r²SCAN single point with independent-particle optics (12 atoms, 256 k-points, 233 bands, k·p interpolation between the k-points): 2.7 min on 4 vCPUs (AMD EPYC)."]}}